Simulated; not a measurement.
{"step": "HfHCp(NH)Cl* → HfH(NH)Cl* + (Cp)*", "abbreviations": {"Cp": "cyclopentadienyl, C5H5"}, "face": "HfN(100)", "about": "Part of a network of reactions for the thermal atomic layer deposition of HfN on itself. The slab was cut from the crystal at rev-vdW-DF2's lattice (a = 4.529 Å), and is 6.9 Å thick, with its lowest 50% of atoms held and Hf and N outermost. In rev-vdW-DF2 it had the lowest surface energy of 6 endings with the film's own formula, of 6 low-index faces that aren't polar, each in its smallest cell. In rev-vdW-DF2's tests of this slab with Cl, CO and an adatom, a finer k-mesh than the energies' moved an energy of adsorption by up to 0.02 eV (1.1%), a wider cell (where the site was the same) by 0.01 eV (0.6%), and more held layers by 0.07 eV (3.0%), where the percentages are of those energies' mean size. Its low work function can bring the program's warning of density in the vacuum, but 7.5 Å more vacuum moved the energies of NH₃, NH₂ and Br by at most 0.001 eV (0.1% of their binding). Vibrations are taken on a rigid slab, so by the reduced mass the stretch of a bond to one of its N, other than H's, can be a quarter or more too low.", "method": "Plane-wave PAW DFT in our DFT code. rev-vdW-DF2 made the structures and vibrations, from starts that learned potentials proposed, and r²SCAN+rVV10, optB88-vdW and RPBE are single points on those structures. optB88-vdW is close kin to rev-vdW-DF2, so their agreement shows little, and RPBE has no dispersion, so it binds large fragments too weakly. A star marks what is adsorbed. Each fragment is alone in its cell on a clean face, where a film that grows is crowded and rough. Energies are electronic, with no zero-point energy unless they say so. The slab is Hf40N40, with its lowest 40 atoms held, in a cell of 1.03 nm² by 25 Å, with a dipole correction. Its k-mesh is 2×2 shifted for structures and 3×3 for energies, which are extrapolated from a Gaussian smearing of 0.2 eV. Each energy had a search for lower electronic states. rev-vdW-DF2's also tested for a magnet, and the other methods have spin only where it found one. Wavenumbers are with the slab held still, so by the reduced mass the stretch of a bond to one of its atoms is too low, by up to about half where that atom is much the lighter. Reactants and products are each at their lowest found, and apart, from runs that aren't among those timed here. Atoms count as bonded within 1.22 times the sum of their covalent radii plus 0.1 Å, and hollows of different stacking aren't told apart.", "search": "The learned potential PET-MAD began 32 scans, and refined the lowest, which it also tried at 24 other places. Another learned potential climbed from 32 copies of the lowest tops. DFT tried 2 of the lowest paths, and a lower one may exist. Moves between sites and conformers are taken to be faster than the step. One calculator jumped between all these structures, which is the likely cause of any warning on its trajectory's energy.", "known_errors": ["Against 15 barriers of small molecules on Ru, Rh, Ir and NiAl, derived from measurements (three are those of functionals that match molecular beams, one of them RPBE), the mean absolute error was 0.41 eV (46% of the mean size) in rev-vdW-DF2, 0.50 (55%) in r²SCAN+rVV10, 0.35 (39%) in optB88-vdW and 0.16 (18%) in RPBE. On average rev-vdW-DF2 put the 7 from the gas 0.56 eV (77%) too low, the 5 splittings on the surface 0.29 eV (31%) too low and the 3 recombinations 0.28 eV (22%) too high. In rev-vdW-DF2, 29 differences between them of over 0.2 eV (0.87 on average) were 58% off, and 86% had the right sign. So rev-vdW-DF2 missed our pass mark (0.2 eV and 25%, with differences under 50% off and 85% right in sign). RPBE met it. Trends between faces are barely tested. No measured case had a halogen, a precursor or a large ligand, or was on Mo or a silicide.", "In all 26 whole reactions that were checked against tabulated enthalpies (of metal halides, carbonyls and RuO₄), all four methods put the way from the gaseous precursor to the film too far uphill, by a mean 1.6 to 1.9 eV a molecule (47% to 57% of the mean size). Their spread doesn't show this error, and how it's shared among the steps is unknown.", "A random 162 steps were searched again on PET-MAD alone, about three times as hard and from another seed. In rev-vdW-DF2 its top was over 0.1 eV lower (about 14% of a typical barrier) in 24, and that much higher in 11. Only 10 of the lower ones were converged saddles that lead to the products, and those were at most 0.5 eV lower.", "As a test of the program alone, VASP made r²SCAN+rVV10 single points on the same structures for 1099 steps of smaller fragments without spin. Its barriers differed from our DFT code's by a mean 0.004 eV (0.6% of their mean size), and by at most 0.03."], "outcome": "The top is a saddle that was converged on DFT's forces, with a negative curvature along its mode. DFT relaxations from its two sides gave the structures before and after it. Those could stop at 0.05 eV/Å, so either may be a shelf and no true minimum.", "top_above_the_reactants_eV": {"r²SCAN+rVV10": 1.72, "optB88-vdW": 1.53, "RPBE": 1.69}, "reaction_energy_eV": {"rev-vdW-DF2": 0.45, "r²SCAN+rVV10": 0.42, "optB88-vdW": 0.4, "RPBE": 0.74, "range": "0.34 eV, 68% of their mean size (0.05 eV without RPBE)", "signs": "agree"}, "rates": {"about": "By transition-state theory, at kT/h over the highest in free energy of the top and the two sides, with no tunnelling, diffusion or count of equivalent paths. Where two fragments meet, a constant is per site, and is to be multiplied by both coverages. The adsorbate's atoms vibrate harmonically on a rigid slab, with imaginary modes and those under 50 cm⁻¹ raised to that, which understates the entropy of what is loosely bound.", "°C": [200, 300, 400], "forward": {"rev-vdW-DF2_zero_point_change_to_the_top_eV": -0.07, "rev-vdW-DF2_prefactor_over_the_top_at_300_°C_per_s": "1.0e+13", "log10_rate_constant_per_s": {"rev-vdW-DF2": [-3.2, -0.3, 1.7], "r²SCAN+rVV10": [-4.7, -1.5, 0.7], "optB88-vdW": [-2.6, 0.1, 2.1], "RPBE": [-4.4, -1.3, 0.9], "range": [2.1, 1.6, 1.4], "range_without_RPBE": [2.1, 1.6, 1.4]}}, "backward": {"rev-vdW-DF2_zero_point_change_to_the_top_eV": 0.01, "rev-vdW-DF2_prefactor_over_the_top_at_300_°C_per_s": "2.7e+12", "log10_rate_constant_per_s": {"rev-vdW-DF2": [0.3, 2.4, 3.9], "r²SCAN+rVV10": [-1.5, 1.0, 2.7], "optB88-vdW": [0.4, 2.5, 4.0], "RPBE": [2.2, 4.0, 5.3], "range": [3.7, 3.0, 2.6], "range_without_RPBE": [1.9, 1.5, 1.3]}}}, "in_rev-vdW-DF2": {"apart": {"HfHCp(NH)Cl*": "Hf to 4 Hf and 1 N; Cl to 1 Hf; H to 1 Hf; N to 1 Hf", "HfH(NH)Cl*": "Hf to 4 Hf and 1 N; Cl to 1 Hf; H to 1 Hf; N to 1 Hf", "(Cp)*": "C to 1 Hf (×2)"}, "along_the_path": {"before": {"eV_against_the_top_on_the_structures_mesh": -0.1, "parting_Hf1–C6_Å": 2.43, "bonded": "Hf to 4 Hf and 1 N; Cl to 1 Hf; H to 1 Hf; N to 1 Hf"}, "top": {"eV_against_the_top_on_the_structures_mesh": 0.0, "parting_Hf1–C6_Å": 3.06, "bonded": "Hf to 4 Hf and 1 N; C to 1 Hf; Cl to 1 Hf; H to 1 Hf; N to 1 Hf"}, "after": {"eV_against_the_top_on_the_structures_mesh": -1.05, "parting_Hf1–C6_Å": 4.32, "bonded": "Hf to 4 Hf and 1 N; C to 1 Hf (×2); Cl to 1 Hf; H to 1 Hf; N to 1 Hf"}}, "at_the_top": {"bonds_to_the_slab_Å": {"Hf1–N(s)": [2.12], "Hf1–Hf(s)": [2.99, 3.13, 3.22, 3.55], "C10–Hf(s)": [2.52], "Cl12–Hf(s)": [2.75], "H13–Hf(s)": [1.96], "N14–Hf(s)": [2.19]}, "own_bonds_Å": {"C2–C4": 1.39, "C4–C6": 1.44, "C6–C8": 1.4, "C2–C10": 1.45, "C8–C10": 1.44, "Hf1–Cl12": 2.51, "Hf1–H13": 1.86, "Hf1–N14": 1.97}, "bader_charge_e": -1.11, "bader_charges_e": {"Hf1": 1.94, "C2": -0.07, "C4": -0.05, "C6": -0.14, "C8": -0.06, "C10": -0.29, "Cl12": -0.73, "N14": -1.46}, "work_function_eV": {"clean": 2.87, "with_it": 3.58}, "d_band_centre_of_the_bonded_atoms_when_clean_eV": 1.44, "largest_move_of_a_slab_atom_Å": 0.26, "wavenumbers_cm-1": "46i 52 58 75 93 102 114 150 152 161 165 211 274 381 433 584 604 608 616 647 658 666 702 789 813 839 842 969 977 1021 1043 1103 1215 1244 1309 1357 1391 1445 1648 2991 3027 3056 3092 3115 3433", "structure_Å": "Hf1 0.00 0.00 2.15; C2 -1.14 -4.47 3.04; H3 -1.93 -5.21 2.92; C4 -1.25 -3.27 3.72; H5 -2.15 -2.87 4.19; C6 0.04 -2.63 3.72; H7 0.32 -1.77 4.34; C8 0.93 -3.45 3.03; H9 2.00 -3.28 2.93; C10 0.21 -4.60 2.54; H11 0.70 -5.57 2.42; Cl12 2.44 -0.27 2.65; H13 -1.13 -1.43 1.80; N14 -1.47 1.31 2.26; H15 -1.91 1.93 2.94; Hf(s) 1.19 2.46 -0.11; Hf(s) 2.26 -0.64 -0.06; Hf(s) -1.91 1.43 0.11; Hf(s) -0.92 -1.71 -0.13; N(s) 0.15 0.35 0.06; Hf(s) 0.15 -4.66 0.02"}}, "run_times": ["a search for a fragment's poses with the learned potential PET-MAD (95 atoms): 634 s on 16 vCPUs (AMD EPYC).", "a search for a step's saddles with the learned potential PET-MAD (95 atoms): 2,501 s on 16 vCPUs (AMD EPYC).", "rev-vdW-DF2 search for a saddle and its ends in our DFT code, with the learned potential PET-MAD choosing the steps, 2 runs (95 atoms): 434 to 1,399 s each on 16 vCPUs (AMD EPYC).", "rev-vdW-DF2 relaxation of a slab in our DFT code (80 atoms): 41 s on 16 vCPUs (AMD EPYC).", "rev-vdW-DF2 single point on a slab in our DFT code, with a search for lower electronic states, 3 runs (80 to 95 atoms): 50 to 1,027 s each on 16 vCPUs (AMD EPYC, Intel Xeon).", "r²SCAN+rVV10 single point on a slab in our DFT code, with a search for lower electronic states, 2 runs (80 to 95 atoms): 185 to 293 s each on 16 vCPUs (AMD EPYC, Intel Xeon).", "optB88-vdW single point on a slab in our DFT code, with a search for lower electronic states, 2 runs (80 to 95 atoms): 68 to 225 s each on 16 vCPUs (AMD EPYC, Intel Xeon).", "RPBE single point on a slab in our DFT code, with a search for lower electronic states, 2 runs (80 to 95 atoms): 60 to 158 s each on 16 vCPUs (AMD EPYC, Intel Xeon).", "searches for saddles and their ends with a learned potential, and not DFT (95 atoms): 29 s on one shared H100.", "rev-vdW-DF2 force constants of an adsorbate by finite differences in our DFT code, 3 runs (95 atoms): 603 to 1,426 s each on 16 vCPUs (AMD EPYC, Intel Xeon)."]}